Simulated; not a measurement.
{"formula": "Ca2LaRuO6", "space_group": "P-1", "property": "band gap", "method": {"name": "HSE06, without phonons or spin–orbit coupling", "program": "dft", "known_error": "In our one test on a magnet of a 4d or 5d metal HSE06's gap was about 2 eV wider than the measured one, and in 44 magnetic insulators of 3d metals it missed by 0.7 eV on average."}, "notes": ["Whether the gap is direct is judged in the zone of the magnetic cell, which is twice as large as the crystal's primitive cell and folds its bands.", "Excitations within a partly filled d shell can absorb light far below this gap.", "The remaining notes are on the crystal's structure and ground state.", "r²SCAN can choose the wrong magnetic order, or give one to a crystal that really has none."], "caution": "The crystal's structure or ground state is in some doubt; see the notes after the results.", "structure": {"cell": {"a": 5.601, "b": 5.851, "c": 8.095, "alpha": 89.43, "beta": 89.76, "gamma": 89.95}, "sites": [["Ca", "1a", 0, 0, 0], ["Ca", "1h", 0.5, 0.5, 0.5], ["Ca", "2i", 0.0166, 0.553, 0.2445], ["La", "2i", 0.4868, 0.0577, 0.2521], ["Ru", "1b", 0, 0, 0.5], ["Ru", "1e", 0.5, 0.5, 0], ["O", "2i", 0.0992, 0.0545, 0.7285], ["O", "2i", 0.176, 0.2754, 0.43], ["O", "2i", 0.2221, 0.3158, 0.058], ["O", "2i", 0.2912, 0.8243, 0.4598], ["O", "2i", 0.3269, 0.7815, 0.0579], ["O", "2i", 0.3863, 0.5389, 0.772]], "relaxed_in": "r²SCAN", "starting_structure": "a calculated one from the Alexandria database"}, "values": {"band_gap_eV": 2.62, "gap_type": "indirect, but nearly direct", "least_direct_gap_eV": 2.64}, "ground_state": {"method": "r²SCAN", "program": "dft", "energy_above_hull_meV_per_atom": 0, "band_gap_eV": 1.33, "magnetic_order": "antiferromagnetic"}, "notes_on_the_results": {"notes": ["The remaining notes are on the crystal's structure and ground state.", "The ground state leaves out spin–orbit coupling, which is strong on Ru, and can change or remove the moments, and with them the order and any gap."]}, "run_times": {"this_property": ["HSE06 single point (40 atoms, 16 k-points, spin-polarised): 59 s on 32 vCPUs (AMD EPYC)."]}}